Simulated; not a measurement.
{"material": "amorphous Y₀.₈B₀.₂O₁.₀₉N₀.₂₇ on GaN", "family": "amorphous insulators on GaN and silicon carbide", "design": {"channel": "GaN", "host": "Y", "guest": "B", "share": 0.2, "nitrogen": 0.2}, "what": "one periodic stack of amorphous Y₀.₈B₀.₂O₁.₀₉N₀.₂₇ and GaN(0001), with two interfaces", "formula": "Ga120Y37B9H18N134O57", "method": "Quenched from the melt with the learned potential PET-MAD, and partly relaxed in r²SCAN with the channel's inner planes held. The barriers use this stack's line-up, HSE06 edges for the channel, and dielectric-dependent PBE0 edges for the vibrating glass. The channel is two mirrored halves, whose backs are capped with hydrogen and face each other across a gap.", "check_against_measurements": {"summary": "Barriers for holes were compared with 18 photoemission values from three groups, mostly of simple oxides on GaN. A change of insulator within one group's values was 0.63 eV off, against 1.03 eV for predicting no change, but among the metal oxides alone it was hardly better than predicting no change. Barriers for electrons failed the same check (1.6 eV off, no better than no change), and oxynitrides, the interface's own dipole and the other properties are unchecked.", "properties": {"barrier for holes": {"bar": "missed, with an error in a change of 0.63 eV, where 0.5 was allowed and predicting no change gives 1.03", "least_change_taken_as_resolved": "0.65 eV"}}, "failed": {"barrier for electrons": "an error in a change of 1.63 eV, against a bar of 0.50 and 1.60 for predicting no change"}}, "known_limit": "Against 12 measured cases on GaN and SiC, ten of this method's conduction edges were within about 0.8 eV, as often high as low. MgO's was about 3 eV too low, and that of an oxide of Al and Ti 1.5 eV too high. So a change in the barrier for electrons between insulators was no better than predicting none.", "caveats": ["By our own rule, a cell is partly crystallised if its cations' strongest Bragg peak is over half a perfect crystal's. Glassy ones have 0.15 to 0.4 of it, and some lie between.", "The hybrid's gaps of these glasses can miss those of real films by about 2 eV either way. Silica's is 9.9 eV against a measured 8.9 (Afanas'ev and Stesmans, 2000), and MgO's barriers on GaN are 2.3 eV for holes and 0.1 for electrons, against a measured 1.2 and 2.8 (Supardan and colleagues, 2019)."], "quench_ps": 13.8, "partly_crystallised": false, "strongest_bragg_peak_of_the_cations": 0.199, "barriers_ev": {"electrons": 0.884, "holes": 0.597}, "r2scan_gap_at_one_k_point_ev": 1.294, "largest_force_left_ev_angstrom": 0.254, "structure_from_learned_potential": {"lattice_angstrom": [[9.567, 5.524, 0.0], [-9.567, 5.524, 0.0], [0.0, 0.0, 46.501]], "sites_fractional": [["Ga", 0.9992, 0.5005, 0.6043], ["Ga", 0.1723, 0.8388, 0.6017], ["Ga", 0.0017, 0.0009, 0.6052], ["Ga", 0.1693, 0.3419, 0.6026], ["Ga", 0.346, 0.6665, 0.6059], ["Ga", 0.34, 0.1815, 0.603], ["Ga", 0.5075, 0.5203, 0.6016], ["Ga", 0.6517, 0.8119, 0.6034], ["Ga", 0.4998, 0.0001, 0.6032], ["Ga", 0.6668, 0.3353, 0.6024], ["Ga", 0.8387, 0.6701, 0.6034], ["Ga", 0.8299, 0.1613, 0.6045], ["N", 0.1716, 0.6675, 0.5909], ["N", 0.3378, 0.0106, 0.5893], ["N", 0.1644, 0.1697, 0.5905], ["N", 0.3315, 0.5004, 0.5878], ["N", 0.4998, 0.835, 0.5888], ["N", 0.5056, 0.3469, 0.5893], ["N", 0.6794, 0.6701, 0.5867], ["N", 0.8276, 0.9906, 0.5923], ["N", 0.6669, 0.1659, 0.5899], ["N", 0.8356, 0.5025, 0.5896], ["N", 0.0053, 0.8381, 0.5903], ["N", 0.9959, 0.3304, 0.5904], ["Ga", 0.1678, 0.6661, 0.5484], ["Ga", 0.3345, 0.0018, 0.5474], ["Ga", 0.1661, 0.167, 0.548], ["Ga", 0.3328, 0.5004, 0.5467], ["Ga", 0.4994, 0.833, 0.5473], ["Ga", 0.5009, 0.3355, 0.5474], ["Ga", 0.6684, 0.6671, 0.5461], ["Ga", 0.8323, 0.9981, 0.5487], ["Ga", 0.6667, 0.1661, 0.5477], ["Ga", 0.8339, 0.5007, 0.5477], ["Ga", 0.0003, 0.8339, 0.5477], ["Ga", 0.9992, 0.333, 0.548], ["N", 0.0, 0.5, 0.5338], ["N", 0.1667, 0.8333, 0.5338], ["N", 0.0, 0.0, 0.5338], ["N", 0.1667, 0.3333, 0.5338], ["N", 0.3333, 0.6667, 0.5338], ["N", 0.3333, 0.1667, 0.5338], ["N", 0.5, 0.5, 0.5338], ["N", 0.6667, 0.8333, 0.5338], ["N", 0.5, 0.0, 0.5338], ["N", 0.6667, 0.3333, 0.5338], ["N", 0.8333, 0.6667, 0.5338], ["N", 0.8333, 0.1667, 0.5338], ["Ga", 0.0, 0.5, 0.4917], ["Ga", 0.1667, 0.8333, 0.4917], ["Ga", 0.0, 0.0, 0.4917], ["Ga", 0.1667, 0.3333, 0.4917], ["Ga", 0.3333, 0.6667, 0.4917], ["Ga", 0.3333, 0.1667, 0.4917], ["Ga", 0.5, 0.5, 0.4917], ["Ga", 0.6667, 0.8333, 0.4917], ["Ga", 0.5, 0.0, 0.4917], ["Ga", 0.6667, 0.3333, 0.4917], ["Ga", 0.8333, 0.6667, 0.4917], ["Ga", 0.8333, 0.1667, 0.4917], ["N", 0.1667, 0.6667, 0.4779], ["N", 0.3333, 1.0, 0.4779], ["N", 0.1667, 0.1667, 0.4779], ["N", 0.3333, 0.5, 0.4779], ["N", 0.5, 0.8333, 0.4779], ["N", 0.5, 0.3333, 0.4779], ["N", 0.6667, 0.6667, 0.4779], ["N", 0.8333, 1.0, 0.4779], ["N", 0.6667, 0.1667, 0.4779], ["N", 0.8333, 0.5, 0.4779], ["N", 0.0, 0.8333, 0.4779], ["N", 1.0, 0.3333, 0.4779], ["Ga", 0.1667, 0.6667, 0.4358], ["Ga", 0.3333, 1.0, 0.4358], ["Ga", 0.1667, 0.1667, 0.4358], ["Ga", 0.3333, 0.5, 0.4358], ["Ga", 0.5, 0.8333, 0.4358], ["Ga", 0.5, 0.3333, 0.4358], ["Ga", 0.6667, 0.6667, 0.4358], ["Ga", 0.8333, 1.0, 0.4358], ["Ga", 0.6667, 0.1667, 0.4358], ["Ga", 0.8333, 0.5, 0.4358], ["Ga", 0.0, 0.8333, 0.4358], ["Ga", 1.0, 0.3333, 0.4358], ["N", 0.0, 0.5, 0.4221], ["N", 0.1667, 0.8333, 0.4221], ["N", 0.0, 0.0, 0.4221], ["N", 0.1667, 0.3333, 0.4221], ["N", 0.3333, 0.6667, 0.4221], ["N", 0.3333, 0.1667, 0.4221], ["N", 0.5, 0.5, 0.4221], ["N", 0.6667, 0.8333, 0.4221], ["N", 0.5, 0.0, 0.4221], ["N", 0.6667, 0.3333, 0.4221], ["N", 0.8333, 0.6667, 0.4221], ["N", 0.8333, 0.1667, 0.4221], ["Ga", 0.0, 0.5, 0.38], ["Ga", 0.1667, 0.8333, 0.38], ["Ga", 0.0, 0.0, 0.38], ["Ga", 0.1667, 0.3333, 0.38], ["Ga", 0.3333, 0.6667, 0.38], ["Ga", 0.3333, 0.1667, 0.38], ["Ga", 0.5, 0.5, 0.38], ["Ga", 0.6667, 0.8333, 0.38], ["Ga", 0.5, 0.0, 0.38], ["Ga", 0.6667, 0.3333, 0.38], ["Ga", 0.8333, 0.6667, 0.38], ["Ga", 0.8333, 0.1667, 0.38], ["N", 0.1667, 0.6667, 0.3662], ["N", 0.3333, 1.0, 0.3662], ["N", 0.1667, 0.1667, 0.3662], ["N", 0.3333, 0.5, 0.3662], ["N", 0.5, 0.8333, 0.3662], ["N", 0.5, 0.3333, 0.3662], ["N", 0.6667, 0.6667, 0.3662], ["N", 0.8333, 1.0, 0.3662], ["N", 0.6667, 0.1667, 0.3662], ["N", 0.8333, 0.5, 0.3662], ["N", 0.0, 0.8333, 0.3662], ["N", 1.0, 0.3333, 0.3662], ["H", 0.3333, 1.0, 0.3443], ["H", 0.1667, 0.1667, 0.3443], ["H", 0.3333, 0.5, 0.3443], ["H", 0.5, 0.8333, 0.3443], ["H", 0.6667, 0.6667, 0.3443], ["H", 0.6667, 0.1667, 0.3443], ["H", 0.8333, 0.5, 0.3443], ["H", 0.0, 0.8333, 0.3443], ["H", 1.0, 0.3333, 0.3443], ["Ga", 0.9943, 0.4932, 0.9989], ["Ga", 0.1658, 0.8342, 0.0035], ["Ga", 0.9984, 0.0015, 0.0062], ["Ga", 0.1447, 0.3171, 0.9975], ["Ga", 0.3242, 0.6625, 0.9981], ["Ga", 0.3301, 0.1634, 0.0025], ["Ga", 0.4948, 0.5001, 0.0077], ["Ga", 0.6671, 0.8325, 0.9979], ["Ga", 0.4977, 0.9989, 0.0024], ["Ga", 0.6614, 0.3335, 0.9976], ["Ga", 0.8364, 0.6642, 0.9991], ["Ga", 0.8354, 0.1688, 1.0], ["N", 0.1606, 0.6639, 0.0132], ["N", 0.3325, 0.9999, 0.016], ["N", 0.167, 0.1661, 0.0144], ["N", 0.3219, 0.4921, 0.0113], ["N", 0.4977, 0.8287, 0.012], ["N", 0.4962, 0.3321, 0.0134], ["N", 0.6671, 0.6659, 0.0125], ["N", 0.8291, 0.9968, 0.0137], ["N", 0.6648, 0.1674, 0.0123], ["N", 0.8284, 0.4959, 0.0128], ["N", 0.9978, 0.8334, 0.0143], ["N", 0.9972, 0.335, 0.0156], ["Ga", 0.1653, 0.6649, 0.0559], ["Ga", 0.3335, 0.9998, 0.0576], ["Ga", 0.1676, 0.1683, 0.0571], ["Ga", 0.3291, 0.4988, 0.0561], ["Ga", 0.4997, 0.8322, 0.0555], ["Ga", 0.5008, 0.3319, 0.057], ["Ga", 0.6692, 0.6689, 0.0564], ["Ga", 0.8316, 0.0001, 0.0567], ["Ga", 0.6676, 0.1677, 0.0556], ["Ga", 0.8333, 0.4989, 0.0554], ["Ga", 0.9996, 0.8324, 0.0572], ["Ga", 0.9999, 0.3341, 0.0565], ["N", 0.0, 0.5, 0.0696], ["N", 0.1667, 0.8333, 0.0696], ["N", 0.0, 0.0, 0.0696], ["N", 0.1667, 0.3333, 0.0696], ["N", 0.3333, 0.6667, 0.0696], ["N", 0.3333, 0.1667, 0.0696], ["N", 0.5, 0.5, 0.0696], ["N", 0.6667, 0.8333, 0.0696], ["N", 0.5, 0.0, 0.0696], ["N", 0.6667, 0.3333, 0.0696], ["N", 0.8333, 0.6667, 0.0696], ["N", 0.8333, 0.1667, 0.0696], ["Ga", 0.0, 0.5, 0.1117], ["Ga", 0.1667, 0.8333, 0.1117], ["Ga", 0.0, 0.0, 0.1117], ["Ga", 0.1667, 0.3333, 0.1117], ["Ga", 0.3333, 0.6667, 0.1117], ["Ga", 0.3333, 0.1667, 0.1117], ["Ga", 0.5, 0.5, 0.1117], ["Ga", 0.6667, 0.8333, 0.1117], ["Ga", 0.5, 0.0, 0.1117], ["Ga", 0.6667, 0.3333, 0.1117], ["Ga", 0.8333, 0.6667, 0.1117], ["Ga", 0.8333, 0.1667, 0.1117], ["N", 0.1667, 0.6667, 0.1255], ["N", 0.3333, 1.0, 0.1255], ["N", 0.1667, 0.1667, 0.1255], ["N", 0.3333, 0.5, 0.1255], ["N", 0.5, 0.8333, 0.1255], ["N", 0.5, 0.3333, 0.1255], ["N", 0.6667, 0.6667, 0.1255], ["N", 0.8333, 1.0, 0.1255], ["N", 0.6667, 0.1667, 0.1255], ["N", 0.8333, 0.5, 0.1255], ["N", 0.0, 0.8333, 0.1255], ["N", 1.0, 0.3333, 0.1255], ["Ga", 0.1667, 0.6667, 0.1676], ["Ga", 0.3333, 1.0, 0.1676], ["Ga", 0.1667, 0.1667, 0.1676], ["Ga", 0.3333, 0.5, 0.1676], ["Ga", 0.5, 0.8333, 0.1676], ["Ga", 0.5, 0.3333, 0.1676], ["Ga", 0.6667, 0.6667, 0.1676], ["Ga", 0.8333, 1.0, 0.1676], ["Ga", 0.6667, 0.1667, 0.1676], ["Ga", 0.8333, 0.5, 0.1676], ["Ga", 0.0, 0.8333, 0.1676], ["Ga", 1.0, 0.3333, 0.1676], ["N", 0.0, 0.5, 0.1813], ["N", 0.1667, 0.8333, 0.1813], ["N", 0.0, 0.0, 0.1813], ["N", 0.1667, 0.3333, 0.1813], ["N", 0.3333, 0.6667, 0.1813], ["N", 0.3333, 0.1667, 0.1813], ["N", 0.5, 0.5, 0.1813], ["N", 0.6667, 0.8333, 0.1813], ["N", 0.5, 0.0, 0.1813], ["N", 0.6667, 0.3333, 0.1813], ["N", 0.8333, 0.6667, 0.1813], ["N", 0.8333, 0.1667, 0.1813], ["Ga", 0.0, 0.5, 0.2234], ["Ga", 0.1667, 0.8333, 0.2234], ["Ga", 0.0, 0.0, 0.2234], ["Ga", 0.1667, 0.3333, 0.2234], ["Ga", 0.3333, 0.6667, 0.2234], ["Ga", 0.3333, 0.1667, 0.2234], ["Ga", 0.5, 0.5, 0.2234], ["Ga", 0.6667, 0.8333, 0.2234], ["Ga", 0.5, 0.0, 0.2234], ["Ga", 0.6667, 0.3333, 0.2234], ["Ga", 0.8333, 0.6667, 0.2234], ["Ga", 0.8333, 0.1667, 0.2234], ["N", 0.1667, 0.6667, 0.2372], ["N", 0.3333, 1.0, 0.2372], ["N", 0.1667, 0.1667, 0.2372], ["N", 0.3333, 0.5, 0.2372], ["N", 0.5, 0.8333, 0.2372], ["N", 0.5, 0.3333, 0.2372], ["N", 0.6667, 0.6667, 0.2372], ["N", 0.8333, 1.0, 0.2372], ["N", 0.6667, 0.1667, 0.2372], ["N", 0.8333, 0.5, 0.2372], ["N", 0.0, 0.8333, 0.2372], ["N", 1.0, 0.3333, 0.2372], ["H", 0.3333, 1.0, 0.2591], ["H", 0.1667, 0.1667, 0.2591], ["H", 0.3333, 0.5, 0.2591], ["H", 0.5, 0.8333, 0.2591], ["H", 0.6667, 0.6667, 0.2591], ["H", 0.6667, 0.1667, 0.2591], ["H", 0.8333, 0.5, 0.2591], ["H", 0.0, 0.8333, 0.2591], ["H", 1.0, 0.3333, 0.2591], ["Y", 0.4388, 0.3794, 0.7856], ["Y", 0.8135, 0.12, 0.823], ["O", 0.3329, 0.1258, 0.9615], ["Y", 0.8842, 0.8341, 0.6766], ["N", 0.4742, 0.9592, 0.6446], ["N", 0.3144, 0.3799, 0.9054], ["O", 0.2168, 0.8772, 0.6424], ["N", 0.7768, 0.8719, 0.8928], ["Y", 0.4084, 0.4266, 0.6663], ["Y", 0.2941, 0.7068, 0.8709], ["O", 0.2972, 0.715, 0.6462], ["O", 0.7983, 0.5021, 0.8213], ["O", 0.3151, 0.843, 0.7209], ["O", 0.3527, 0.23, 0.6413], ["O", 0.5133, 0.2625, 0.8193], ["O", 0.0336, 0.3326, 0.701], ["Y", 0.1862, 0.2381, 0.8646], ["O", 0.8253, 0.1429, 0.6452], ["O", 0.7508, 0.3207, 0.6976], ["N", 0.3267, 0.4013, 0.8273], ["B", 0.7068, 0.8961, 0.8724], ["O", 0.4033, 0.4899, 0.7485], ["O", 0.1254, 0.585, 0.9015], ["Y", 0.0619, 0.6891, 0.9361], ["Y", 0.6269, 0.3686, 0.8575], ["O", 0.7204, 0.2317, 0.7479], ["O", 0.0771, 0.9208, 0.7], ["O", 0.7797, 0.6125, 0.8627], ["O", 0.1474, 0.2498, 0.776], ["N", 0.6508, 0.9359, 0.8518], ["Y", 0.8144, 0.6364, 0.7783], ["O", 0.0104, 0.595, 0.7026], ["Y", 0.5722, 0.2955, 0.7245], ["O", 0.0183, 0.012, 0.6466], ["Y", 0.128, 0.413, 0.7995], ["B", 0.8478, 0.6222, 0.8364], ["O", 0.8749, 0.6854, 0.9604], ["N", 0.5899, 0.0442, 0.7938], ["O", 0.2925, 0.6591, 0.7901], ["N", 0.5915, 0.4692, 0.6945], ["O", 0.9934, 0.6045, 0.7669], ["B", 0.4289, 0.9631, 0.7105], ["O", 0.6387, 0.3343, 0.9576], ["O", 0.9938, 0.4913, 0.9582], ["N", 0.0529, 0.2434, 0.9606], ["O", 0.5462, 0.7987, 0.7577], ["Y", 0.4908, 0.8348, 0.9355], ["N", 0.8974, 0.2013, 0.9619], ["B", 0.387, 0.5278, 0.8374], ["O", 0.4223, 0.0806, 0.7016], ["Y", 0.3876, 0.0463, 0.8019], ["O", 0.3099, 0.6579, 0.9585], ["O", 0.1844, 0.3874, 0.6429], ["O", 0.6627, 0.3174, 0.6416], ["Y", 0.9732, 0.8913, 0.8684], ["Y", 0.3379, 0.6612, 0.7437], ["O", 0.5058, 0.2211, 0.8908], ["O", 0.1628, 0.8929, 0.7789], ["Y", 0.1723, 0.4519, 0.9311], ["Y", 0.5672, 0.0594, 0.8793], ["Y", 0.0938, 0.0463, 0.7904], ["O", 0.5633, 0.5261, 0.9153], ["O", 0.9728, 0.3001, 0.9063], ["Y", 0.9631, 0.4033, 0.8676], ["Y", 0.6189, 0.6285, 0.7268], ["O", 0.1337, 0.0537, 0.8358], ["N", 0.514, 0.6495, 0.6331], ["N", 0.6712, 0.7099, 0.8006], ["O", 0.8389, 0.6826, 0.6435], ["O", 0.0653, 0.0727, 0.8947], ["O", 0.6944, 0.8086, 0.694], ["O", 0.6747, 0.8303, 0.9575], ["O", 0.3485, 0.1726, 0.7694], ["Y", 0.0323, 0.207, 0.6651], ["O", 0.7371, 0.2488, 0.8519], ["Y", 0.4548, 0.2956, 0.928], ["Y", 0.2, 0.3262, 0.732], ["O", 0.5582, 0.9722, 0.7066], ["Y", 0.247, 0.0603, 0.6722], ["B", 0.3276, 0.9974, 0.961], ["O", 0.3322, 0.8616, 0.8323], ["Y", 0.5125, 0.7796, 0.6707], ["N", 0.9432, 0.7282, 0.902], ["B", 0.3297, 0.8551, 0.6452], ["Y", 0.6527, 0.1477, 0.6671], ["Y", 0.0778, 0.782, 0.7325], ["B", 0.4326, 0.5179, 0.9079], ["O", 0.9031, 0.3057, 0.7945], ["O", 0.8185, 0.4666, 0.8942], ["O", 0.0193, 0.2592, 0.8442], ["Y", 0.7486, 0.7166, 0.9292], ["O", 0.1356, 0.4651, 0.7505], ["Y", 0.907, 0.0896, 0.9221], ["N", 0.6437, 0.4405, 0.7631], ["O", 0.4369, 0.6529, 0.8463], ["Y", 0.8017, 0.3051, 0.9355], ["Y", 0.1391, 0.5409, 0.6741], ["B", 0.7619, 0.8429, 0.7952], ["Y", 0.6844, 0.0179, 0.7527], ["O", 0.3935, 0.8807, 0.8999], ["O", 0.9781, 0.4943, 0.6436], ["Y", 0.7965, 0.493, 0.6689], ["O", 0.1157, 0.5595, 0.8391], ["N", 0.8498, 0.98, 0.7887], ["Y", 0.5048, 0.8095, 0.8076], ["O", 0.4475, 0.9882, 0.9619], ["O", 0.36, 0.5902, 0.6952], ["O", 0.1979, 0.8776, 0.9624], ["O", 0.2311, 0.2406, 0.6912], ["O", 0.6867, 0.0809, 0.9169], ["B", 0.8562, 0.6036, 0.8883], ["Y", 0.9295, 0.4146, 0.7339], ["Y", 0.7041, 0.2999, 0.7912], ["O", 0.8508, 0.7317, 0.7357], ["O", 0.9566, 0.7447, 0.8276], ["O", 0.4245, 0.639, 0.9073], ["Y", 0.1358, 0.7138, 0.8059]]}, "structure_after_r2scan": {"lattice_angstrom": [[9.567, 5.524, 0.0], [-9.567, 5.524, 0.0], [0.0, 0.0, 46.501]], "sites_fractional": [["Ga", 0.9986, 0.4993, 0.6047], ["Ga", 0.1721, 0.8384, 0.6022], ["Ga", 0.0017, 0.9994, 0.6057], ["Ga", 0.1695, 0.3407, 0.6031], ["Ga", 0.3416, 0.6662, 0.605], ["Ga", 0.34, 0.1805, 0.6033], ["Ga", 0.5088, 0.5197, 0.6023], ["Ga", 0.6516, 0.8097, 0.6042], ["Ga", 0.5008, 0.9991, 0.6035], ["Ga", 0.6671, 0.334, 0.6028], ["Ga", 0.8385, 0.6687, 0.604], ["Ga", 0.8315, 0.1608, 0.605], ["N", 0.1698, 0.6674, 0.5907], ["N", 0.3383, 0.0096, 0.5896], ["N", 0.1645, 0.1689, 0.5907], ["N", 0.3324, 0.5008, 0.5884], ["N", 0.4998, 0.8326, 0.589], ["N", 0.5059, 0.3459, 0.5896], ["N", 0.6797, 0.6692, 0.5868], ["N", 0.8281, 0.9898, 0.5925], ["N", 0.6678, 0.1649, 0.5901], ["N", 0.8353, 0.5013, 0.5898], ["N", 0.0053, 0.837, 0.5906], ["N", 0.9969, 0.3304, 0.5905], ["Ga", 0.1672, 0.6661, 0.5483], ["Ga", 0.3345, 0.0017, 0.5476], ["Ga", 0.166, 0.1669, 0.5482], ["Ga", 0.3329, 0.5003, 0.547], ["Ga", 0.4997, 0.8328, 0.5475], ["Ga", 0.5011, 0.3356, 0.5477], ["Ga", 0.6686, 0.6672, 0.5463], ["Ga", 0.8321, 0.9978, 0.549], ["Ga", 0.6669, 0.166, 0.5479], ["Ga", 0.8337, 0.5007, 0.5479], ["Ga", 0.0002, 0.8338, 0.548], ["Ga", 0.9993, 0.333, 0.5482], ["N", 0.0, 0.5, 0.5338], ["N", 0.1667, 0.8333, 0.5338], ["N", 0.0, 0.0, 0.5338], ["N", 0.1667, 0.3333, 0.5338], ["N", 0.3333, 0.6667, 0.5338], ["N", 0.3333, 0.1667, 0.5338], ["N", 0.5, 0.5, 0.5338], ["N", 0.6667, 0.8333, 0.5338], ["N", 0.5, 0.0, 0.5338], ["N", 0.6667, 0.3333, 0.5338], ["N", 0.8333, 0.6667, 0.5338], ["N", 0.8333, 0.1667, 0.5338], ["Ga", 0.0, 0.5, 0.4917], ["Ga", 0.1667, 0.8333, 0.4917], ["Ga", 0.0, 0.0, 0.4917], ["Ga", 0.1667, 0.3333, 0.4917], ["Ga", 0.3333, 0.6667, 0.4917], ["Ga", 0.3333, 0.1667, 0.4917], ["Ga", 0.5, 0.5, 0.4917], ["Ga", 0.6667, 0.8333, 0.4917], ["Ga", 0.5, 0.0, 0.4917], ["Ga", 0.6667, 0.3333, 0.4917], ["Ga", 0.8333, 0.6667, 0.4917], ["Ga", 0.8333, 0.1667, 0.4917], ["N", 0.1667, 0.6667, 0.4779], ["N", 0.3333, 1.0, 0.4779], ["N", 0.1667, 0.1667, 0.4779], ["N", 0.3333, 0.5, 0.4779], ["N", 0.5, 0.8333, 0.4779], ["N", 0.5, 0.3333, 0.4779], ["N", 0.6667, 0.6667, 0.4779], ["N", 0.8333, 1.0, 0.4779], ["N", 0.6667, 0.1667, 0.4779], ["N", 0.8333, 0.5, 0.4779], ["N", 0.0, 0.8333, 0.4779], ["N", 1.0, 0.3333, 0.4779], ["Ga", 0.1667, 0.6667, 0.4358], ["Ga", 0.3333, 1.0, 0.4358], ["Ga", 0.1667, 0.1667, 0.4358], ["Ga", 0.3333, 0.5, 0.4358], ["Ga", 0.5, 0.8333, 0.4358], ["Ga", 0.5, 0.3333, 0.4358], ["Ga", 0.6667, 0.6667, 0.4358], ["Ga", 0.8333, 1.0, 0.4358], ["Ga", 0.6667, 0.1667, 0.4358], ["Ga", 0.8333, 0.5, 0.4358], ["Ga", 0.0, 0.8333, 0.4358], ["Ga", 1.0, 0.3333, 0.4358], ["N", 0.0, 0.5, 0.4221], ["N", 0.1667, 0.8333, 0.4221], ["N", 0.0, 0.0, 0.4221], ["N", 0.1667, 0.3333, 0.4221], ["N", 0.3333, 0.6667, 0.4221], ["N", 0.3333, 0.1667, 0.4221], ["N", 0.5, 0.5, 0.4221], ["N", 0.6667, 0.8333, 0.4221], ["N", 0.5, 0.0, 0.4221], ["N", 0.6667, 0.3333, 0.4221], ["N", 0.8333, 0.6667, 0.4221], ["N", 0.8333, 0.1667, 0.4221], ["Ga", 0.0, 0.5, 0.38], ["Ga", 0.1667, 0.8333, 0.38], ["Ga", 0.0, 0.0, 0.38], ["Ga", 0.1667, 0.3333, 0.38], ["Ga", 0.3333, 0.6667, 0.38], ["Ga", 0.3333, 0.1667, 0.38], ["Ga", 0.5, 0.5, 0.38], ["Ga", 0.6667, 0.8333, 0.38], ["Ga", 0.5, 0.0, 0.38], ["Ga", 0.6667, 0.3333, 0.38], ["Ga", 0.8333, 0.6667, 0.38], ["Ga", 0.8333, 0.1667, 0.38], ["N", 0.1667, 0.6667, 0.3662], ["N", 0.3333, 1.0, 0.3662], ["N", 0.1667, 0.1667, 0.3662], ["N", 0.3333, 0.5, 0.3662], ["N", 0.5, 0.8333, 0.3662], ["N", 0.5, 0.3333, 0.3662], ["N", 0.6667, 0.6667, 0.3662], ["N", 0.8333, 1.0, 0.3662], ["N", 0.6667, 0.1667, 0.3662], ["N", 0.8333, 0.5, 0.3662], ["N", 0.0, 0.8333, 0.3662], ["N", 1.0, 0.3333, 0.3662], ["H", 0.3333, 1.0, 0.3443], ["H", 0.1667, 0.1667, 0.3443], ["H", 0.3333, 0.5, 0.3443], ["H", 0.5, 0.8333, 0.3443], ["H", 0.6667, 0.6667, 0.3443], ["H", 0.6667, 0.1667, 0.3443], ["H", 0.8333, 0.5, 0.3443], ["H", 0.0, 0.8333, 0.3443], ["H", 1.0, 0.3333, 0.3443], ["Ga", 0.9964, 0.4933, 0.9998], ["Ga", 0.1635, 0.8362, 0.0031], ["Ga", 0.0012, 0.018, 0.9989], ["Ga", 0.1514, 0.318, 0.9996], ["Ga", 0.325, 0.66, 0.9981], ["Ga", 0.3353, 0.1663, 0.0027], ["Ga", 0.494, 0.495, 0.9913], ["Ga", 0.6703, 0.83, 0.9983], ["Ga", 0.4977, 0.9973, 0.0024], ["Ga", 0.6614, 0.3349, 0.9982], ["Ga", 0.8358, 0.667, 0.9995], ["Ga", 0.831, 0.1652, 0.0015], ["N", 0.1613, 0.6661, 0.0131], ["N", 0.333, 0.9984, 0.0158], ["N", 0.1715, 0.1663, 0.0151], ["N", 0.3244, 0.4933, 0.0115], ["N", 0.4987, 0.8283, 0.0118], ["N", 0.499, 0.3338, 0.0133], ["N", 0.6655, 0.6628, 0.0121], ["N", 0.8287, 0.9968, 0.0144], ["N", 0.6633, 0.1668, 0.013], ["N", 0.8315, 0.4972, 0.0131], ["N", 0.9989, 0.8424, 0.0128], ["N", 0.9969, 0.3327, 0.0157], ["Ga", 0.1661, 0.6656, 0.0556], ["Ga", 0.3334, 0.0004, 0.0572], ["Ga", 0.1671, 0.1668, 0.0566], ["Ga", 0.3328, 0.4983, 0.054], ["Ga", 0.5002, 0.8316, 0.0551], ["Ga", 0.5007, 0.3353, 0.0551], ["Ga", 0.6653, 0.6651, 0.0543], ["Ga", 0.8325, 0.9987, 0.0559], ["Ga", 0.6669, 0.168, 0.0556], ["Ga", 0.8329, 0.4994, 0.0552], ["Ga", 0.9986, 0.8348, 0.0554], ["Ga", 0.0007, 0.3341, 0.0565], ["N", 0.0, 0.5, 0.0696], ["N", 0.1667, 0.8333, 0.0696], ["N", 0.0, 0.0, 0.0696], ["N", 0.1667, 0.3333, 0.0696], ["N", 0.3333, 0.6667, 0.0696], ["N", 0.3333, 0.1667, 0.0696], ["N", 0.5, 0.5, 0.0696], ["N", 0.6667, 0.8333, 0.0696], ["N", 0.5, 0.0, 0.0696], ["N", 0.6667, 0.3333, 0.0696], ["N", 0.8333, 0.6667, 0.0696], ["N", 0.8333, 0.1667, 0.0696], ["Ga", 0.0, 0.5, 0.1117], ["Ga", 0.1667, 0.8333, 0.1117], ["Ga", 0.0, 0.0, 0.1117], ["Ga", 0.1667, 0.3333, 0.1117], ["Ga", 0.3333, 0.6667, 0.1117], ["Ga", 0.3333, 0.1667, 0.1117], ["Ga", 0.5, 0.5, 0.1117], ["Ga", 0.6667, 0.8333, 0.1117], ["Ga", 0.5, 0.0, 0.1117], ["Ga", 0.6667, 0.3333, 0.1117], ["Ga", 0.8333, 0.6667, 0.1117], ["Ga", 0.8333, 0.1667, 0.1117], ["N", 0.1667, 0.6667, 0.1255], ["N", 0.3333, 1.0, 0.1255], ["N", 0.1667, 0.1667, 0.1255], ["N", 0.3333, 0.5, 0.1255], ["N", 0.5, 0.8333, 0.1255], ["N", 0.5, 0.3333, 0.1255], ["N", 0.6667, 0.6667, 0.1255], ["N", 0.8333, 1.0, 0.1255], ["N", 0.6667, 0.1667, 0.1255], ["N", 0.8333, 0.5, 0.1255], ["N", 0.0, 0.8333, 0.1255], ["N", 1.0, 0.3333, 0.1255], ["Ga", 0.1667, 0.6667, 0.1676], ["Ga", 0.3333, 1.0, 0.1676], ["Ga", 0.1667, 0.1667, 0.1676], ["Ga", 0.3333, 0.5, 0.1676], ["Ga", 0.5, 0.8333, 0.1676], ["Ga", 0.5, 0.3333, 0.1676], ["Ga", 0.6667, 0.6667, 0.1676], ["Ga", 0.8333, 1.0, 0.1676], ["Ga", 0.6667, 0.1667, 0.1676], ["Ga", 0.8333, 0.5, 0.1676], ["Ga", 0.0, 0.8333, 0.1676], ["Ga", 1.0, 0.3333, 0.1676], ["N", 0.0, 0.5, 0.1813], ["N", 0.1667, 0.8333, 0.1813], ["N", 0.0, 0.0, 0.1813], ["N", 0.1667, 0.3333, 0.1813], ["N", 0.3333, 0.6667, 0.1813], ["N", 0.3333, 0.1667, 0.1813], ["N", 0.5, 0.5, 0.1813], ["N", 0.6667, 0.8333, 0.1813], ["N", 0.5, 0.0, 0.1813], ["N", 0.6667, 0.3333, 0.1813], ["N", 0.8333, 0.6667, 0.1813], ["N", 0.8333, 0.1667, 0.1813], ["Ga", 0.0, 0.5, 0.2234], ["Ga", 0.1667, 0.8333, 0.2234], ["Ga", 0.0, 0.0, 0.2234], ["Ga", 0.1667, 0.3333, 0.2234], ["Ga", 0.3333, 0.6667, 0.2234], ["Ga", 0.3333, 0.1667, 0.2234], ["Ga", 0.5, 0.5, 0.2234], ["Ga", 0.6667, 0.8333, 0.2234], ["Ga", 0.5, 0.0, 0.2234], ["Ga", 0.6667, 0.3333, 0.2234], ["Ga", 0.8333, 0.6667, 0.2234], ["Ga", 0.8333, 0.1667, 0.2234], ["N", 0.1667, 0.6667, 0.2372], ["N", 0.3333, 1.0, 0.2372], ["N", 0.1667, 0.1667, 0.2372], ["N", 0.3333, 0.5, 0.2372], ["N", 0.5, 0.8333, 0.2372], ["N", 0.5, 0.3333, 0.2372], ["N", 0.6667, 0.6667, 0.2372], ["N", 0.8333, 1.0, 0.2372], ["N", 0.6667, 0.1667, 0.2372], ["N", 0.8333, 0.5, 0.2372], ["N", 0.0, 0.8333, 0.2372], ["N", 1.0, 0.3333, 0.2372], ["H", 0.3333, 1.0, 0.2591], ["H", 0.1667, 0.1667, 0.2591], ["H", 0.3333, 0.5, 0.2591], ["H", 0.5, 0.8333, 0.2591], ["H", 0.6667, 0.6667, 0.2591], ["H", 0.6667, 0.1667, 0.2591], ["H", 0.8333, 0.5, 0.2591], ["H", 0.0, 0.8333, 0.2591], ["H", 1.0, 0.3333, 0.2591], ["Y", 0.4461, 0.3671, 0.7861], ["Y", 0.8193, 0.1192, 0.8239], ["O", 0.3365, 0.1219, 0.9615], ["Y", 0.8881, 0.8286, 0.6779], ["N", 0.4779, 0.956, 0.6446], ["N", 0.311, 0.3698, 0.9073], ["O", 0.2209, 0.8744, 0.6427], ["N", 0.7639, 0.8513, 0.8939], ["Y", 0.4135, 0.4259, 0.6672], ["Y", 0.301, 0.6997, 0.8706], ["O", 0.301, 0.7111, 0.6457], ["O", 0.7858, 0.4933, 0.8197], ["O", 0.3231, 0.8433, 0.7219], ["O", 0.3528, 0.2287, 0.6415], ["O", 0.5147, 0.2383, 0.8176], ["O", 0.0382, 0.3267, 0.7022], ["Y", 0.1878, 0.2262, 0.868], ["O", 0.8301, 0.145, 0.6455], ["O", 0.7579, 0.3187, 0.6978], ["N", 0.4101, 0.3912, 0.8397], ["B", 0.7025, 0.8831, 0.8728], ["O", 0.4091, 0.4862, 0.7491], ["O", 0.1344, 0.5775, 0.9016], ["Y", 0.0605, 0.6796, 0.9371], ["Y", 0.6009, 0.3596, 0.8568], ["O", 0.7261, 0.229, 0.7482], ["O", 0.0838, 0.9226, 0.7006], ["O", 0.7886, 0.5887, 0.864], ["O", 0.197, 0.2611, 0.7817], ["N", 0.655, 0.9303, 0.8517], ["Y", 0.8261, 0.64, 0.779], ["O", 0.0222, 0.5937, 0.7037], ["Y", 0.574, 0.2895, 0.7265], ["O", 0.0196, 0.0073, 0.647], ["Y", 0.1305, 0.4147, 0.8008], ["B", 0.8503, 0.606, 0.8369], ["O", 0.8757, 0.676, 0.9607], ["N", 0.6057, 0.0373, 0.7938], ["O", 0.2956, 0.6542, 0.7899], ["N", 0.5934, 0.4653, 0.695], ["O", 0.0057, 0.6072, 0.7675], ["B", 0.4353, 0.9609, 0.7103], ["O", 0.6485, 0.3248, 0.958], ["O", 0.0015, 0.4801, 0.9591], ["N", 0.0245, 0.1812, 0.9663], ["O", 0.5498, 0.7925, 0.7575], ["Y", 0.4948, 0.8312, 0.9353], ["N", 0.8944, 0.1801, 0.9633], ["B", 0.4239, 0.5152, 0.8421], ["O", 0.4292, 0.0767, 0.7002], ["Y", 0.4028, 0.0365, 0.7973], ["O", 0.3102, 0.6604, 0.9582], ["O", 0.1826, 0.3826, 0.6433], ["O", 0.6645, 0.316, 0.6419], ["Y", 0.9618, 0.8753, 0.8695], ["Y", 0.3412, 0.6537, 0.7438], ["O", 0.5044, 0.215, 0.8911], ["O", 0.1684, 0.8994, 0.7796], ["Y", 0.1855, 0.4535, 0.9316], ["Y", 0.5704, 0.0592, 0.8787], ["Y", 0.093, 0.0426, 0.7934], ["O", 0.5656, 0.514, 0.9079], ["O", 0.9841, 0.2903, 0.9076], ["Y", 0.9684, 0.3972, 0.8697], ["Y", 0.6262, 0.6221, 0.7281], ["O", 0.1203, 0.0416, 0.838], ["N", 0.523, 0.6454, 0.6346], ["N", 0.7005, 0.7332, 0.8018], ["O", 0.8414, 0.6797, 0.6439], ["O", 0.0555, 0.0575, 0.8956], ["O", 0.7, 0.8072, 0.695], ["O", 0.6846, 0.836, 0.9571], ["O", 0.4052, 0.1813, 0.7626], ["Y", 0.0352, 0.2022, 0.6662], ["O", 0.7449, 0.2455, 0.8516], ["Y", 0.4658, 0.2998, 0.9305], ["Y", 0.2091, 0.3189, 0.7337], ["O", 0.5641, 0.9689, 0.7067], ["Y", 0.2519, 0.0593, 0.6726], ["B", 0.3299, 0.9933, 0.9606], ["O", 0.3436, 0.8589, 0.8309], ["Y", 0.5185, 0.7764, 0.6713], ["N", 0.9441, 0.7201, 0.9031], ["B", 0.3339, 0.8519, 0.645], ["Y", 0.655, 0.1467, 0.6677], ["Y", 0.086, 0.7821, 0.7327], ["B", 0.4324, 0.5057, 0.9061], ["O", 0.9117, 0.3045, 0.7943], ["O", 0.831, 0.4579, 0.899], ["O", 0.0386, 0.267, 0.8433], ["Y", 0.7348, 0.6945, 0.931], ["O", 0.1384, 0.4507, 0.7521], ["Y", 0.895, 0.0675, 0.9229], ["N", 0.6539, 0.4506, 0.7629], ["O", 0.4272, 0.6325, 0.8433], ["Y", 0.8097, 0.2961, 0.9367], ["Y", 0.1419, 0.5356, 0.674], ["B", 0.7857, 0.8628, 0.7935], ["Y", 0.6929, 0.0142, 0.7523], ["O", 0.4, 0.8745, 0.8988], ["O", 0.9808, 0.4954, 0.6439], ["Y", 0.7977, 0.4891, 0.6697], ["O", 0.115, 0.5559, 0.8392], ["N", 0.8686, 0.9982, 0.7852], ["Y", 0.5142, 0.8025, 0.8073], ["O", 0.4497, 0.9833, 0.9618], ["O", 0.3613, 0.5872, 0.6952], ["O", 0.2001, 0.8736, 0.9618], ["O", 0.2355, 0.2388, 0.6919], ["O", 0.6898, 0.0769, 0.916], ["B", 0.8618, 0.5901, 0.8907], ["Y", 0.9359, 0.4114, 0.7343], ["Y", 0.7111, 0.2966, 0.7916], ["O", 0.8607, 0.7306, 0.7353], ["O", 0.9623, 0.7291, 0.8292], ["O", 0.4235, 0.6278, 0.9069], ["Y", 0.1443, 0.7161, 0.8069]]}, "definitions": "The barrier for holes is the channel's valence edge less the insulator's, and that for electrons is the insulator's conduction edge less the channel's. By our own rule, the glass's valence edge passes over one filled level for every 20 anions, which in oxides usually puts it 0.2 to 0.7 eV under the highest, and with nitrogen can put it further. Its conduction edge passes over up to as many empty levels that are spread over fewer than ten atoms.", "run_times": ["r²SCAN and HSE06 on the channel's crystal (4 atoms): 11 s on 16 vCPUs (Intel Xeon).", "melt, quench and vibrations of the glass with PET-MAD, 6 runs (104 atoms): 889 to 1,071 s each on 4 vCPUs (Intel Xeon).", "r²SCAN relaxation of the glass in the DFT code, 6 runs (104 atoms): 426 to 1,480 s each on 16 vCPUs (Intel Xeon).", "levels of the glass in the DFT code, once with HSE06 and twice with dielectric-dependent PBE0, 6 runs (104 atoms): 268 to 472 s each on 16 vCPUs (Intel Xeon).", "melt and quench of the insulator on the channel with PET-MAD, 10 runs (285 atoms): 493 to 1,374 s each on 16 vCPUs (AMD EPYC, Intel Xeon).", "r²SCAN relaxation of the stack in the DFT code, 10 runs (375 atoms): 441 to 1,314 s each on 16 vCPUs (Intel Xeon)."]}